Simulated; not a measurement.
{"formula": "RuIr", "space_group": "Pmmn", "property": "relaxed structure and formation energy", "method": {"name": "r²SCAN", "program": "dft", "known_error": "On alloys and other crystals with few anions or none in our tests, it missed measured formation enthalpies by 0.05 eV per atom and volumes by 1.5% on average. Its competing phases and elements may have used any of our builds. Put on one zero, their energies agreed within 0.13 meV per atom in nine of ten, but about one magnetic run in fifty ended in another state."}, "notes": ["A learned potential took the relaxation's first steps, and DFT finished it. No distortion of lower symmetry was looked for, except any that an order of spins or orbitals brings, so the crystal may be unstable against one.", "The values with spin–orbit coupling rest on a further run, with no atom moved. All the others leave it out.", "The hull is built from a list of measured and predicted phases of these elements, in the same method. Most of those were relaxed by a learned potential and then loosely by DFT, which in a few left the potential's cell as it was.", "In our tests the cohesive energies of 22 transition metals missed by 0.4 eV per atom on average, and a compound carries its elements' errors in proportion.", "The states at the Fermi level are averaged over about 0.1 eV.", "The formation energy is relative to hcp Ru and fcc Ir."], "values": {"formation_energy_eV_per_atom": -0.032, "energy_above_hull_meV_per_atom": 21, "cohesive_energy_eV_per_atom": 6.74, "band_gap_eV": 0.0, "states_at_fermi_level_per_eV_per_atom": 0.84, "unenhanced_sommerfeld_coefficient_mJ_per_K2_per_mol_of_atoms": 1.99, "density_g_per_cm3": 17.58, "volume_Å3_per_atom": 13.85, "magnetic_order": "none", "formation_energy_with_spin_orbit_eV_per_atom": -0.035, "band_gap_with_spin_orbit_eV": 0.0, "states_at_fermi_level_with_spin_orbit_per_eV_per_atom": 0.89, "dimensions_of_bonding": 3, "is_polar": false, "nearest_neighbours_Å": {"Ru–Ir": 2.67, "Ru–Ru": 2.67}, "neighbours": {"Ru": "6 Ru (4 at 2.67 and 2 at 2.72 Å) and 6 Ir (2 at 2.67, 2 at 2.71 and 2 at 2.74 Å) [anticuboctahedron]", "Ir": "6 Ru (2 at 2.67, 2 at 2.71 and 2 at 2.74 Å) and 6 Ir (4 at 2.68 and 2 at 2.72 Å) [anticuboctahedron]"}, "lowest_mixture_of_other_formulas": [{"formula": "Ru2Ir", "space_group": "Cmcm", "share_of_atoms": 0.667, "formation_energy_eV_per_atom": -0.057, "structure_is_from": "Alexandria"}, {"formula": "RuIr5", "space_group": "Cmmm", "share_of_atoms": 0.333, "formation_energy_eV_per_atom": -0.038, "structure_is_from": "Alexandria"}], "energy_above_that_mixture_meV_per_atom": 19}, "structure": {"origin_choice": 2, "cell": {"a": 2.723, "b": 4.315, "c": 4.716}, "sites": [["Ru", "2a", 0.25, 0.25, 0.0822], ["Ir", "2b", 0.25, 0.75, 0.4147]], "relaxed_in": "r²SCAN", "before_relaxation": {"source": "a calculated one from the Alexandria database", "space_group": "Pmmn", "origin_choice": 2, "cell": {"a": 2.748, "b": 4.346, "c": 4.759}, "sites": [["Ru", "2a", 0.25, 0.25, 0.0821], ["Ir", "2b", 0.25, 0.75, 0.4145]]}}, "notes_on_the_results": {"notes": ["The crystal lies 21 meV per atom above another structure of this formula, one from our own calculations in space group Pmma. That structure has a formation energy of −0.052 eV per atom and 13.8 Å³ per atom, and is listed with 4 atoms in its primitive cell. On its own mesh of k-points, that structure's gap is zero in r²SCAN.", "No lower state came from starting with parallel or opposed spins."]}, "run_times": {"relaxation_and_ground_state": ["The learned potential PET-MAD, first guess at the structure, which DFT may not use (4 atoms): 9 s on 4 vCPUs (AMD EPYC).", "r²SCAN single point, 18 runs: from 4 s (4 atoms, 540 k-points, light settings) to 28 s (8 atoms, 294 k-points, spin-polarised, light settings) on 4 vCPUs (Intel Xeon), summing to 3.5 min.", "r²SCAN relaxation (4 atoms, 640 k-points, 6 steps): 23 s on 4 vCPUs (Intel Xeon).", "r²SCAN relaxation (4 atoms, 3,740 k-points, 5 steps): 12 s on 16 vCPUs (Intel Xeon).", "r²SCAN single point with band energies (4 atoms, 770 k-points, bands at 584 k-points): 13 s on 4 vCPUs (Intel Xeon).", "r²SCAN single point with density of states (4 atoms, 2,662 k-points): 20 s on 4 vCPUs (Intel Xeon).", "r²SCAN+SOC single point with density of states (4 atoms, 2,662 k-points): 23 s on 16 vCPUs (Intel Xeon).", "Together these used 28 vCPU-minutes."]}}